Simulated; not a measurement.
{"formula": "Ba2MgH6", "space_group": "P-3m1", "property": "surface energy and band edges", "of": {"face": "(1 0 -1 0)", "termination": "BaH, with 2 H at 0.82 Å beneath it as cut"}, "method": {"name": "r²SCAN on a slab, with HSE06 for the band edges that are marked so", "program": "dft", "known_error": "In our tests on ten faces, ionisation energies were on average 0.4 eV off in HSE06 and 0.8 in r²SCAN, and up to 1.1 and 1.7 too low (MgO), and seven faces' affinities 0.3 and 0.4 eV off on average, and up to 0.9 and 1.2; the surface energy is untested."}, "notes": ["The band edges are the crystal's own, and leave out the face's states in the gap.", "The cut breaks 31.1 Ba–H (2.74 to 2.85 Å) bonds per nm², for the two new faces together.", "The slab is bare and stoichiometric. A learned potential (PET-OMat) chose its cut and starting positions, from which r²SCAN relaxed it, with its middle held. A reconstruction may have been missed.", "The remaining notes are on the crystal's structure and ground state.", "The gap in r²SCAN is typically 20 to 30% too narrow, by our tests."], "values": {"surface_energy_J_per_m2": 0.62, "ionisation_energy_eV": 3.25, "electron_affinity_eV": -0.18, "ionisation_energy_hse06_eV": 3.58, "electron_affinity_hse06_eV": -0.31, "filled_surface_states_above_valence_top_eV": 0.11, "tensile_surface_stress_averaged_over_directions_N_per_m": 0.3, "outer_atoms_move_out_from_slab_middle_A": {"Ba": -0.24, "H": 0.03}}, "structure": {"cell": {"a": 5.694, "c": 4.519}, "sites": [["Ba", "2d", "1/3", "2/3", 0.2672], ["Mg", "1a", 0, 0, 0], ["H", "6i", 0.171, 0.829, 0.7751]], "relaxed_in": "r²SCAN", "starting_structure": "a calculated one from the Materials Project", "slab": {"atoms": 45, "thickness_A": 24.7, "surface_cell": {"a": 4.52, "b": 5.69, "gamma": 90.0}}}, "ground_state": {"method": "r²SCAN", "program": "dft", "energy_above_hull_meV_per_atom": 0, "magnetic_order": "none"}, "notes_on_the_results": {"notes": ["The slab's lowest empty level lies 0.7 eV below the crystal's conduction band. It isn't counted as a state of the face, since it is bound by under 0.7 eV, if at all, and so probably spreads into the vacuum."]}, "run_times": {"this_property": ["The learned potential PET-OMat, first guess at the structure, which DFT may not use (9 atoms): 12 s on 4 vCPUs (AMD EPYC).", "The learned potential PET-OMat, screening and relaxations of candidate slabs, 3 runs (at most 128 atoms): from 32 s (1 face) to 5.7 min (12 faces) on 16 vCPUs (AMD EPYC), summing to 6.9 min.", "r²SCAN relaxation in a fixed cell (27 atoms, 9 k-points, cell with vacuum, 4 steps): 11 s on 4 vCPUs (Intel Xeon).", "r²SCAN relaxation in a fixed cell, 5 runs (cell with vacuum): from 9 s (45 atoms, 9 k-points, 3 steps) to 27 s (54 atoms, 9 k-points, 4 steps) on 16 vCPUs (Intel Xeon), summing to 68 s.", "r²SCAN single point, 9 runs: from 4 s (9 atoms, 96 k-points) to 16 s (45 atoms, 16 k-points, cell with vacuum) on 4 vCPUs (Intel Xeon), summing to 86 s.", "r²SCAN single point, 3 runs (cell with vacuum): from 9 s (36 atoms, 16 k-points) to 18 s (54 atoms, 16 k-points) on 16 vCPUs, summing to 40 s.", "r²SCAN single point with band energies, 3 runs (cell with vacuum): from 14 s (45 atoms, 16 k-points, bands at 12 k-points) to 68 s (54 atoms, 16 k-points, bands at 26 k-points) on 16 vCPUs (Intel Xeon), summing to 2.0 min.", "r²SCAN single point with band energies, 2 runs (9 atoms, bands at 1 k-point): 4 s (48 k-points) and 4 s (80 k-points) on 4 vCPUs (Intel Xeon).", "HSE06 single point with band energies (9 atoms, 48 k-points, bands at 3 k-points): 8 s on 16 vCPUs (AMD EPYC).", "HSE06 single point, 3 runs (9 k-points, cell with vacuum): from 16 s (27 atoms) to 45 s (36 atoms) on 16 vCPUs (Intel Xeon), summing to 84 s.", "Together these used 3.4 vCPU-hours.", "These runs were for 3 cuts of its faces together."]}}